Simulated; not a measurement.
{"formula": "DyPt8P2", "space_group": "C2/m", "property": "orbital make-up of the electronic states", "method": {"name": "r²SCAN, with Löwdin's projections of the states", "program": "our DFT code", "known_error": "In our tests on 61 crystals, our DFT code and VASP agreed within 0.05 eV on a centre and 1 point on a share nine times in ten, but another choice of orbitals often changes a share by 10 to 60% of itself, and typically moves a centre by 0.1 eV, or by 0.3 for an early metal's d and 0.7 for a metal's p."}, "notes": ["Our DFT code projects the states on free atoms' orbitals, made orthogonal by Löwdin's method, and our own script averages over energy, so counts and shares are approximate.", "A shell's centre is the mean energy of the middle 80% of its filled states, over all its element's atoms, and its marks are the means around their 10% and 90% points. Its count includes its share of the bonds, so a formally empty shell has one too.", "Energies are from the Fermi level, and states are counted down to −12 eV, or −17 for Dy 5d and P 3p. A shell may have gaps between its marks, so its centre is a mean and needn't be a level. Weight in a distant band can pull a mark far out, and the centre too.", "Densities of states are of both spins, and are converged to about 5%, except beside narrow peaks and in dips. Those at the Fermi level are averaged over about 0.1 eV, so beside a steep edge they take in its tail.", "The rest of the states lies in shells that aren't named, such as most elements' outer s, or in no orbital, as between the atoms. Most metals' empty p shells aren't projected on, so their neighbours' counts and shares take in part of that weight.", "The d shell of Dy is wide enough to take in part of the neighbours' states, so its weight in the filled states and at the Fermi level can be too high.", "These states are calculated without spin–orbit coupling, which would split Pt 5d.", "The remaining notes are on the crystal's structure and ground state.", "Dy is calculated as trivalent, with its 4f electrons held in the core, so their moment and levels are left out. Its PAW file is pslibrary's, regenerated with an added f projector that was set by agreement with VASP.", "The ground state's values with spin–orbit coupling are our DFT code's without it, plus the changes that VASP finds in r²SCAN, since our DFT code can't add it with our PAW files that hold 4f electrons in the core."], "structure": {"cell": {"a": 11.897, "b": 4.015, "c": 9.368, "beta": 127.23}, "sites": [["Dy", "2a", 0, 0, 0], ["Pt", "4i", 0.0238, 0, 0.3695], ["Pt", "4i", 0.2807, 0, 0.9164], ["Pt", "4i", 0.3226, 0, 0.6542], ["Pt", "4i", 0.3329, 0, 0.3464], ["P", "4i", 0.4422, 0, 0.2102]], "relaxed_in": "r²SCAN", "starting_structure": "a calculated one from the Materials Project"}, "values": {"filled_shells": {"Dy 5d": {"electrons_per_atom": 2.0, "centre_eV": -3.55, "lower_mark_eV": -7.8, "upper_mark_eV": -1.0}, "Pt 5d": {"electrons_per_atom": 8.9, "centre_eV": -3.64, "lower_mark_eV": -6.2, "upper_mark_eV": -1.3}, "P 3p": {"electrons_per_atom": 3.4, "centre_eV": -6.34, "lower_mark_eV": -8.2, "upper_mark_eV": -1.8}}, "states_at_the_fermi_level_per_eV_per_atom": 0.4, "mean_states_per_eV_per_atom_in_ranges_from_the_fermi_level": {"−1.5 to 0 eV": 0.65, "−0.3 to 0 eV": 0.46, "0 to 0.3 eV": 0.35, "0 to 1.5 eV": 0.38}, "shares_at_the_fermi_level_percent": {"Pt 5d": 67, "P 3p": 10, "Dy 5d": 6, "the rest": 17}, "states_at_the_fermi_level_per_eV_per_atom_of_its_element": {"Dy 5d": 0.27, "Pt 5d": 0.37, "P 3p": 0.22}}, "ground_state": {"method": "r²SCAN", "program": "our DFT code", "energy_above_hull_meV_per_atom": 0, "magnetic_order_without_4f_moments": "none"}, "notes_on_the_results": {"notes": ["Within 1.5 eV of the Fermi level the density of states, per eV and atom and averaged over about 0.1 eV, is highest (1.31) at the lower end of that range. Within 1.5 eV of the Fermi level it is lowest (0.33) at +0.25 eV."]}, "run_times": {"this_property": ["Our DFT code, r²SCAN single point with density of states (11 atoms, 10×10×10 k-mesh, 18×18×18 k-mesh for the density of states): 2.5 min on 16 vCPUs (AMD EPYC)."]}}